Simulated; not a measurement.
{"formula": "ThRu2Si2", "space_group": "I4/mmm", "property": "orbital make-up of the electronic states", "method": {"name": "r²SCAN, with Löwdin's projections of the states", "program": "our DFT code", "known_error": "In our tests on 61 crystals, our DFT code and VASP agreed within 0.05 eV on a centre and 1 point on a share nine times in ten, but another choice of orbitals often changes a share by 10 to 60% of itself, and typically moves a centre by 0.1 eV, or by 0.3 for an early metal's d and 0.7 for a metal's p."}, "notes": ["Our DFT code projects the states on free atoms' orbitals, made orthogonal by Löwdin's method, and our own script averages over energy, so counts and shares are approximate.", "A shell's centre is the mean energy of the middle 80% of its filled states, over all its element's atoms, and its marks are the means around their 10% and 90% points. Its count includes its share of the bonds, so a formally empty shell has one too.", "Energies are from the Fermi level, and states are counted down to −12 eV, or −17 for Th 6d and Si 3p. A shell may have gaps between its marks, so its centre is a mean and needn't be a level. Weight in a distant band can pull a mark far out, and the centre too.", "Densities of states are of both spins, and are converged to about 5%, except beside narrow peaks and in dips. Those at the Fermi level are averaged over about 0.1 eV, so beside a steep edge they take in its tail.", "The rest of the states lies in shells that aren't named, such as most elements' outer s, or in no orbital, as between the atoms. Most metals' empty p shells aren't projected on, so their neighbours' counts and shares take in part of that weight.", "The d shell of Th is wide enough to take in part of the neighbours' states, so its weight in the filled states and at the Fermi level can be too high.", "The f shell of Th is empty in the free atom, so its count is mixed in from other states, and its weight in the filled states and at the Fermi level depends much on the projection.", "These states are calculated without spin–orbit coupling, which would split Th 5f and Th 6d."], "values": {"filled_shells": {"Th 6d": {"electrons_per_atom": 2.7, "centre_eV": -2.98, "lower_mark_eV": -7.6, "upper_mark_eV": -0.5}, "Th 5f": {"electrons_per_atom": 0.5, "centre_eV": -2.1, "lower_mark_eV": -5.2, "upper_mark_eV": -0.3}, "Ru 4d": {"electrons_per_atom": 7.5, "centre_eV": -2.65, "lower_mark_eV": -5.2, "upper_mark_eV": -1.0}, "Si 3p": {"electrons_per_atom": 2.7, "centre_eV": -3.61, "lower_mark_eV": -5.8, "upper_mark_eV": -1.1}}, "states_at_the_fermi_level_per_eV_per_atom": 0.45, "mean_states_per_eV_per_atom_in_ranges_from_the_fermi_level": {"−1.5 to 0 eV": 0.71, "−0.3 to 0 eV": 0.5, "0 to 0.3 eV": 0.37, "0 to 1.5 eV": 0.45}, "shares_at_the_fermi_level_percent": {"Ru 4d": 35, "Th 6d": 25, "Si 3p": 17, "Th 5f": 10, "the rest": 13}, "states_at_the_fermi_level_per_eV_per_atom_of_its_element": {"Th 6d": 0.55, "Th 5f": 0.21, "Ru 4d": 0.4, "Si 3p": 0.19}}, "structure": {"cell": {"a": 4.209, "c": 9.744}, "sites": [["Th", "2a", 0, 0, 0], ["Ru", "4d", 0, 0.5, 0.25], ["Si", "4e", 0, 0, 0.3664]], "relaxed_in": "r²SCAN", "starting_structure": "a calculated one from the Materials Project"}, "ground_state": {"method": "r²SCAN", "program": "our DFT code", "energy_above_hull_meV_per_atom": 0, "magnetic_order": "none"}, "notes_on_the_results": {"notes": ["Within 1.5 eV of the Fermi level the density of states, per eV and atom and averaged over about 0.1 eV, is highest (1.11) at the lower end of that range. Within 1.5 eV of the Fermi level it is lowest (0.33) at +0.40 eV."]}, "run_times": {"this_property": ["Our DFT code, r²SCAN single point with density of states (5 atoms, 9×9×9 k-mesh, 17×17×17 k-mesh for the density of states): 21 s on 4 vCPUs (AMD EPYC)."]}}